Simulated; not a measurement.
{"formula": "Ni3Zn2Al8", "space_group": "Cmmm", "property": "relaxed structure and formation energy", "method": {"name": "r²SCAN", "program": "dft", "known_error": "On alloys and other crystals with few anions or none in our tests, it missed measured formation enthalpies by 0.05 eV per atom and volumes by 1.5% on average. Its competing phases and elements may have used any of our builds. Put on one zero, their energies agreed within 0.13 meV per atom in nine of ten, but about one magnetic run in fifty ended in another state."}, "notes": ["A learned potential took the relaxation's first steps, and DFT finished it. No distortion of lower symmetry was looked for, except any that an order of spins or orbitals brings, so the crystal may be unstable against one.", "The hull is built from a list of measured and predicted phases of these elements, in the same method. Most of those were relaxed by a learned potential and then loosely by DFT, which in a few left the potential's cell as it was.", "In our tests the cohesive energies of 22 transition metals missed by 0.4 eV per atom on average, and a compound carries its elements' errors in proportion.", "The states at the Fermi level are averaged over about 0.1 eV.", "A label such as Ni1 counts that element's sites, in the structure's order.", "The formation energy is relative to ferromagnetic fcc Ni, hcp Zn and fcc Al.", "Our list of phases has no other structure of this formula, so none was compared."], "structure": {"cell": {"a": 8.089, "b": 11.753, "c": 4.065}, "sites": [["Ni", "2a", 0, 0, 0], ["Ni", "4h", 0.2461, 0, 0.5], ["Zn", "4i", 0, 0.2508, 0], ["Al", "4j", 0, 0.1228, 0.5], ["Al", "4j", 0, 0.3834, 0.5], ["Al", "8p", 0.2443, 0.3811, 0]], "relaxed_in": "r²SCAN", "before_relaxation": {"source": "a calculated one from the Alexandria database", "space_group": "Cmmm", "cell": {"a": 8.134, "b": 12.062, "c": 4.065}, "sites": [["Ni", "2a", 0, 0, 0], ["Ni", "4h", 0.2469, 0, 0.5], ["Zn", "4i", 0, 0.251, 0], ["Al", "4j", 0, 0.1214, 0.5], ["Al", "4j", 0, 0.3859, 0.5], ["Al", "8p", 0.244, 0.3826, 0]]}}, "values": {"formation_energy_eV_per_atom": -0.318, "energy_above_hull_meV_per_atom": 60, "cohesive_energy_eV_per_atom": 3.83, "band_gap_eV": 0.0, "states_at_fermi_level_per_eV_per_atom": 0.29, "unenhanced_sommerfeld_coefficient_mJ_per_K2_per_mol_of_atoms": 0.69, "density_g_per_cm3": 4.49, "volume_Å3_per_atom": 14.86, "magnetic_order": "none", "dimensions_of_bonding": 3, "is_polar": false, "nearest_neighbours_Å": {"Ni–Al": 2.46, "Zn–Al": 2.5}, "neighbours": {"Ni1": "8 Al (4 at 2.49 and 4 at 2.50 Å), 4 Ni at 2.84 Å and 2 Zn at 2.95 Å", "Ni2": "8 Al (2 at 2.46 and 6 at 2.47 Å) and 2 Ni at 2.84 Å", "Zn": "8 Al at 2.50 to 2.58 Å and 1 Ni at 2.95 Å", "Al1": "4 Ni (2 at 2.46 and 2 at 2.49 Å), 2 Zn at 2.53 Å and 6 Al (1 at 2.89, 4 at 2.90 and 1 at 3.06 Å)", "Al2": "2 Ni at 2.47 Å, 2 Zn at 2.56 Å and 6 Al (1 at 2.74, 4 at 2.83 and 1 at 3.06 Å)", "Al3": "3 Ni (2 at 2.47 and 1 at 2.50 Å), 2 Zn at 2.50 and 2.58 Å and 6 Al at 2.80 to 3.08 Å"}, "lowest_mixture_of_other_formulas": [{"formula": "NiAl3", "space_group": "Pnma", "share_of_atoms": 0.718, "formation_energy_eV_per_atom": -0.412, "structure_is_from": "the Materials Project"}, {"formula": "Zn", "share_of_atoms": 0.154}, {"formula": "Ni2Al3", "space_group": "P-3m1", "share_of_atoms": 0.128, "formation_energy_eV_per_atom": -0.64, "structure_is_from": "the Materials Project"}], "energy_above_that_mixture_meV_per_atom": 60}, "notes_on_the_results": {"notes": ["No lower state came from starting with parallel or opposed spins.", "Its electrons could fill whole bands, but these overlap the next by at least 1.92 eV."]}, "run_times": {"relaxation_and_ground_state": ["The learned potential PET-OMat, first guess at the structure, which DFT may not use (13 atoms): 12 s on 4 vCPUs (AMD EPYC).", "r²SCAN single point, 7 runs (13 atoms): from 8 s (180 k-points, light settings) to 14 s (180 k-points, spin-polarised, light settings) on 4 vCPUs, summing to 80 s.", "r²SCAN single point, 5 runs: from 9 s (13 atoms, 432 k-points) to 22 s (26 atoms, 160 k-points, spin-polarised, light settings) on 16 vCPUs (AMD EPYC), summing to 71 s.", "r²SCAN relaxation, 2 runs (13 atoms): 10 s (224 k-points, 6 steps) and 12 s (432 k-points, 4 steps) on 16 vCPUs (AMD EPYC).", "r²SCAN single point with band energies (13 atoms, 240 k-points, bands at 185 k-points): 8 s on 16 vCPUs (AMD EPYC).", "Together these used 33 vCPU-minutes."]}}